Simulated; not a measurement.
{"formula": "Mn5(HAsO4)2(AsO4)2·10H2O", "space_group": "P-1", "property": "a calculation that gave no result", "of": {"calculation": "magnetocrystalline anisotropy", "settings": {"functional": "r2SCAN", "self-consistent": false}}, "method": {"name": "magnetocrystalline anisotropy, for the crystal as relaxed in r²SCAN+U (U = 1.7 eV on Mn)", "program": "dft"}, "notes": ["The remaining notes are on the crystal's structure and ground state.", "In our tests on oxides of divalent Mn or Ni, the gap in r²SCAN with a U was mostly too narrow, by up to 1.8 eV.", "r²SCAN+U can choose the wrong magnetic order, or give one to a crystal that really has none."], "caution": "The crystal's structure or ground state is in some doubt; see the notes after the results.", "structure": {"cell": {"a": 6.781, "b": 7.882, "c": 10.698, "alpha": 81.27, "beta": 81.46, "gamma": 84.21}, "sites": [["Mn", "1a", 0, 0, 0], ["Mn", "2i", 0.1086, 0.6373, 0.5687], ["Mn", "2i", 0.3999, 0.9171, 0.406], ["H", "2i", 0.1062, 0.339, 0.7679], ["H", "2i", 0.0979, 0.4659, 0.1309], ["H", "2i", 0.1272, 0.7614, 0.8522], ["H", "2i", 0.1902, 0.652, 0.979], ["H", "2i", 0.2078, 0.1897, 0.2954], ["H", "2i", 0.2621, 0.472, 0.7746], ["H", "2i", 0.2666, 0.2117, 0.0624], ["H", "2i", 0.3275, 0.4727, 0.1209], ["H", "2i", 0.3562, 0.0199, 0.0996], ["H", "2i", 0.3742, 0.1311, 0.8151], ["H", "2i", 0.4708, 0.727, 0.2156], ["As", "2i", 0.0792, 0.0388, 0.6663], ["As", "2i", 0.4016, 0.3763, 0.3627], ["O", "2i", 0.0227, 0.8291, 0.7013], ["O", "2i", 0.0948, 0.1195, 0.8019], ["O", "2i", 0.1036, 0.8475, 0.4105], ["O", "2i", 0.1248, 0.464, 0.7563], ["O", "2i", 0.167, 0.7695, 0.9351], ["O", "2i", 0.1801, 0.4428, 0.4403], ["O", "2i", 0.2221, 0.4496, 0.073], ["O", "2i", 0.271, 0.0934, 0.0443], ["O", "2i", 0.302, 0.0494, 0.572], ["O", "2i", 0.3555, 0.189, 0.3036], ["O", "2i", 0.4217, 0.6816, 0.5412], ["O", "2i", 0.4842, 0.8518, 0.2136], ["O", "2i", 0.4826, 0.5116, 0.2335]], "relaxed_in": "r²SCAN+U (U = 1.7 eV on Mn)", "starting_structure": "a measured one from the Crystallography Open Database"}, "ground_state": {"method": "r²SCAN+U", "program": "dft", "energy_above_hull_meV_per_atom": 1, "magnetic_order": "ferrimagnetic", "kind_of_order_is_decided_in_this_method": false}, "notes_on_the_results": {"notes": ["The anisotropy is not settled, since the spins' response to spin–orbit coupling comes out unstable. An unstable response may be the method's fault, or the calculated collinear order may be no minimum.", "The remaining notes are on the crystal's structure and ground state.", "The magnetic order is undecided, since the lowest states are too close to rank with confidence.", "The gap depends on the order: in r²SCAN+U and on the same k-points, another state, with opposed spins and no net moment, has a gap that is 0.14 eV wider."]}, "run_times": {"this_calculation": ["r²SCAN single point with force-theorem magnetic anisotropy, stopped by an error, 3 runs (57 atoms, 18 k-points, spin-polarised): 3.6 to 5.2 min each on 16 vCPUs (AMD EPYC), summing to 13 min."]}}